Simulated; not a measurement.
{"material": "amorphous SiO₂/largely crystalline HfO₂ with an oxide layer of 50% Be and 50% Nb, at 10.9×10¹⁴ cations/cm²", "family": "thinner and thicker dipole layers between amorphous silica and largely crystalline hafnia", "design": {"dopant": "Nb", "codopant": "Be", "share": 50, "cations": 12}, "added_cations_1e14_per_cm2": {"Be": 5.44, "Nb": 5.44}, "method": "Learned potentials made this structure. NEP89 quenched the two films, and PET-MAD relaxed them, and then, with every mass set to 25 u, melted the middle of the stack at 5000 K, held it at 3200 K for 4.5 ps, cooled it to 1400 K in 9 ps and then to 100 K, and relaxed it. r²SCAN at 500 eV (PAW, Γ point, dipole correction) then relaxed it for up to 12 steps, towards 0.12 eV/Å. Atoms tagged 0 stayed where the potentials put them, and those tagged 2 moved as one body. The undoped stacks' and crystalline oxides' values were calculated beforehand in the DFT code, with the same PAW files. A threshold shift is the vacuum step of a blank, which is the same stack with a layer of HfO₂, less this stack's. The blank's layer has as many cations as this one. What HSE06 adds to the blank is taken from a blank with eight. No cell was tested for whether bonds still join the silica to the hafnia.", "check_against_measurements": "At this dose the method failed its check. With La, Al and Y, mean shifts from the blank were 0.37 V off, where predicting no shift gives 0.29, though the three came out in the measured order. From the stack with no layer, which wasn't the check's zero, they were 0.20 V off. The measured values were interpolated or scaled from other doses, and the other elements and quantities are unchecked at this one. No measured shift was compared for Be. No measured shift was compared for Nb.", "limits": "There is no silicon channel, gate metal or fixed charge, and the layer was put at the interface by hand. The potentials have no explicit long-range electrostatics. PET-MAD's energies favour large dipoles more than r²SCAN's do, so it probably exaggerates differences between layers. The slab's free faces can set its gap. The melt's height is fixed by an assumed volume for each oxide, which the added thickness mostly repeats.", "note": "This is one small glass. Its step scatters from glass to glass by 0.6 to 1.2 V, depending on the layer, so only the mean of many is a prediction. A state's shares are as the DFT code divides it among the atoms, and another division would give other shares.", "zero_of_the_shifts": "The blank only adds HfO₂ to HfO₂, which should shift nothing, yet its vacuum step lies 0.41 ± 0.05 V from that of the stack with no layer, for an unknown cause. So the zero of these shifts is unsure by about that much, and those from the blank were mostly more negative than the measured ones. This layer's mean shift is negative from the blank and positive from the stack with no layer, so the calculation doesn't show which way it moves a threshold.", "threshold_shift_of_all_cells_V": {"mean": -0.128, "standard_error": 0.07, "cells": 126, "mean_from_the_stack_with_no_layer": 0.292}, "r2SCAN": {"vacuum_step_hafnia_less_silica_eV": -1.605, "slab_gap_eV": 3.06, "highest_filled_state_shares": {"Si": 0.0, "O": 0.94, "Hf": 0.05, "Nb": 0.0, "Be": 0.0}, "lowest_empty_state_shares": {"Si": 0.01, "O": 0.31, "Hf": 0.03, "Nb": 0.65, "Be": 0.01}, "threshold_shift_V": -0.115, "largest_force_left_eV_per_angstrom": 0.071, "dopants": {"Be": {"effective_coordination_number": 3.47, "oxygen_bond_angstrom": 1.602, "share_of_its_oxygens_on_Si": 0.17, "share_of_its_oxygens_on_Hf": 0.5}, "Nb": {"effective_coordination_number": 4.52, "oxygen_bond_angstrom": 1.913, "share_of_its_oxygens_on_Si": 0.32, "share_of_its_oxygens_on_Hf": 0.36}}, "Si_O_Si_bridges": 43, "oxygens_on_one_Si": 10, "O_O_bonds": 0}, "structure_from_the_learned_potentials": {"cell_angstrom": [10.5, 10.5, 30.0], "elements": "Si O O Si Si O O O O Si O O O Si O Si O Si O O O O Si O Si Si Si Si O O Si O O O Si Si Si Si O O O O Si O O O Si O O O O O O O O Si O O O O O O O O O Si O Si O Si O Si O O O Hf O O Hf O Hf Hf Hf O O Hf Hf O Hf O O O Hf O Hf O O O O O Hf Hf O O Hf O Hf O O O O O O Hf Hf O O Hf O O O O O Hf O Hf O O O Hf O Hf O O O Hf Hf O O Hf O O O O O Nb O O O O O Be O Be Nb O Be O Nb O Nb Be Be O O Nb Nb O O O O O O O Be O O", "tags": "011110101110101011011100011100110011010010000101001111111101111000100001212211212121211222211211112122212211112111122122121122222212211212112121111111111111111111111111111111111", "positions_angstrom": [[6.169, 8.598, 8.544], [1.108, 0.018, 11.041], [9.658, 3.206, 9.659], [10.169, 9.92, 10.701], [10.075, 3.269, 15.903], [3.147, 6.063, 6.785], [1.453, 7.627, 11.529], [7.966, 6.501, 6.042], [5.567, 8.137, 9.973], [8.135, 9.915, 12.764], [2.542, 4.709, 17.114], [3.481, 0.656, 8.205], [8.098, 4.286, 11.558], [1.668, 5.991, 7.476], [8.458, 1.048, 12.745], [1.436, 3.488, 6.176], [2.529, 9.82, 12.961], [1.836, 0.636, 12.351], [7.749, 8.847, 8.736], [10.267, 3.078, 12.149], [4.984, 1.22, 10.229], [9.569, 0.863, 17.965], [9.06, 3.06, 6.522], [9.16, 4.525, 7.166], [2.323, 1.757, 8.393], [9.667, 4.075, 11.03], [4.151, 6.141, 12.264], [1.61, 6.279, 10.576], [2.502, 4.258, 5.163], [5.231, 5.897, 5.385], [8.804, 7.851, 9.418], [6.859, 9.054, 12.111], [0.892, 1.212, 8.914], [1.892, 6.64, 8.955], [6.54, 7.711, 11.205], [9.769, 1.952, 13.203], [6.396, 6.218, 6.529], [2.41, 8.002, 15.697], [6.425, 4.864, 7.466], [9.197, 1.808, 7.555], [8.9, 3.372, 17.073], [5.918, 7.503, 7.385], [6.14, 3.351, 6.889], [2.119, 2.193, 6.84], [5.834, 2.175, 7.959], [2.989, 2.771, 9.549], [3.899, 4.96, 5.813], [3.844, 7.695, 12.566], [10.445, 3.09, 5.582], [4.702, 3.563, 6.14], [3.965, 3.201, 15.1], [2.956, 1.746, 11.97], [0.254, 5.327, 10.799], [1.767, 0.792, 18.221], [5.751, 6.316, 11.729], [3.988, 2.386, 10.846], [4.984, 3.519, 11.479], [9.235, 0.582, 10.012], [7.493, 2.953, 6.007], [3.003, 5.624, 11.196], [7.999, 7.19, 10.683], [10.174, 8.645, 9.715], [0.647, 1.094, 13.371], [9.209, 6.753, 8.373], [0.376, 6.528, 6.555], [5.028, 0.92, 8.624], [9.458, 9.347, 12.039], [9.854, 1.72, 9.038], [5.696, 10.062, 8.124], [9.309, 6.097, 6.925], [1.32, 4.409, 7.536], [2.338, 8.238, 12.775], [7.355, 10.113, 23.019], [0.718, 2.294, 16.357], [2.101, 2.378, 24.785], [5.605, 3.749, 23.309], [4.049, 0.306, 19.227], [9.203, 8.715, 21.179], [3.857, 6.333, 24.412], [2.031, 8.62, 21.207], [2.105, 3.748, 23.312], [5.52, 9.189, 19.0], [9.104, 8.999, 23.312], [5.581, 8.511, 21.018], [5.608, 5.187, 24.836], [7.253, 1.762, 20.826], [0.346, 7.313, 20.666], [7.353, 7.587, 22.828], [0.357, 6.334, 24.412], [0.352, 7.586, 22.828], [9.105, 7.629, 24.785], [5.799, 7.377, 17.953], [2.227, 9.756, 19.492], [5.607, 10.438, 24.835], [2.095, 4.579, 19.311], [9.008, 7.038, 15.029], [9.189, 3.477, 21.183], [7.157, 0.421, 19.04], [2.102, 7.628, 24.787], [9.108, 6.119, 20.824], [2.104, 8.998, 23.313], [7.357, 6.334, 24.411], [3.85, 7.586, 22.829], [8.243, 9.203, 17.151], [0.355, 1.085, 24.41], [0.355, 10.112, 23.022], [0.373, 2.097, 20.778], [5.539, 5.992, 21.36], [2.018, 0.806, 20.866], [7.098, 5.501, 19.266], [0.351, 2.336, 22.826], [4.013, 5.39, 19.346], [0.383, 5.805, 18.992], [9.166, 4.651, 19.417], [7.176, 6.95, 20.933], [9.105, 10.437, 24.835], [3.848, 2.336, 22.826], [5.533, 4.132, 18.902], [0.357, 4.863, 23.022], [2.106, 10.436, 24.836], [2.122, 3.406, 21.118], [5.602, 2.379, 24.781], [2.043, 6.078, 20.811], [3.89, 6.978, 20.783], [2.108, 5.186, 24.837], [3.855, 1.085, 24.41], [9.102, 2.379, 24.781], [3.855, 4.862, 23.022], [5.603, 7.628, 24.784], [9.105, 3.75, 23.31], [5.573, 3.27, 20.796], [7.356, 1.085, 24.408], [3.854, 10.112, 23.022], [3.976, 1.256, 16.701], [3.649, 8.289, 19.18], [5.604, 9.0, 23.311], [3.911, 1.804, 20.757], [7.35, 2.338, 22.825], [3.618, 2.83, 18.953], [8.978, 9.7, 19.338], [9.106, 5.188, 24.835], [7.519, 8.196, 19.329], [7.356, 4.865, 23.02], [5.41, 9.68, 17.0], [4.331, 5.26, 13.6], [10.038, 6.511, 16.399], [7.275, 1.069, 16.035], [9.362, 2.743, 14.549], [9.198, 0.842, 20.647], [0.06, 4.826, 15.76], [1.803, 7.667, 14.201], [4.134, 10.286, 16.108], [5.61, 0.8, 21.236], [5.29, 6.968, 16.543], [6.985, 9.425, 15.894], [5.203, 0.256, 14.813], [0.559, 1.305, 17.469], [0.343, 8.822, 19.17], [5.359, 1.96, 15.526], [8.034, 9.557, 14.317], [3.737, 4.942, 15.759], [7.256, 6.876, 18.284], [3.277, 1.441, 18.071], [3.722, 7.014, 15.892], [6.43, 7.571, 15.477], [7.881, 1.811, 17.646], [6.481, 4.273, 12.696], [2.852, 9.468, 16.02], [7.607, 3.012, 19.218], [6.335, 2.923, 13.92], [5.279, 5.196, 16.711], [8.68, 6.358, 17.661], [6.026, 2.764, 17.321], [0.339, 3.286, 19.176], [7.497, 6.702, 14.734], [7.157, 5.515, 13.862], [1.132, 7.522, 16.623]]}, "structure_after_r2SCAN": {"cell_angstrom": [10.5, 10.5, 30.0], "elements": "Si O O Si Si O O O O Si O O O Si O Si O Si O O O O Si O Si Si Si Si O O Si O O O Si Si Si Si O O O O Si O O O Si O O O O O O O O Si O O O O O O O O O Si O Si O Si O Si O O O Hf O O Hf O Hf Hf Hf O O Hf Hf O Hf O O O Hf O Hf O O O O O Hf Hf O O Hf O Hf O O O O O O Hf Hf O O Hf O O O O O Hf O Hf O O O Hf O Hf O O O Hf Hf O O Hf O O O O O Nb O O O O O Be O Be Nb O Be O Nb O Nb Be Be O O Nb Nb O O O O O O O Be O O", "tags": "011110101110101011011100011100110011010010000101001111111101111000100001212211212121211222211211112122212211112111122122121122222212211212112121111111111111111111111111111111111", "positions_angstrom": [[6.169, 8.598, 8.544], [1.186, -0.04, 10.998], [9.699, 3.207, 9.645], [10.228, 9.906, 10.656], [10.276, 3.091, 15.894], [3.147, 6.063, 6.785], [1.508, 7.591, 11.526], [7.966, 6.501, 6.042], [5.59, 8.107, 9.972], [8.207, 9.842, 12.726], [2.738, 4.46, 17.074], [3.481, 0.656, 8.205], [8.126, 4.249, 11.497], [1.668, 5.991, 7.476], [8.505, 0.972, 12.76], [1.436, 3.488, 6.176], [2.585, 9.757, 12.951], [1.893, 0.566, 12.324], [7.749, 8.847, 8.736], [10.272, 3.036, 12.15], [4.995, 1.196, 10.226], [9.806, 0.62, 17.885], [9.06, 3.06, 6.522], [9.16, 4.525, 7.166], [2.323, 1.757, 8.393], [9.704, 4.05, 11.027], [4.221, 6.07, 12.227], [1.648, 6.248, 10.572], [2.502, 4.258, 5.163], [5.231, 5.897, 5.385], [8.823, 7.864, 9.404], [6.903, 9.03, 12.084], [0.892, 1.212, 8.914], [1.892, 6.64, 8.955], [6.576, 7.678, 11.192], [9.819, 1.879, 13.189], [6.396, 6.218, 6.529], [2.594, 7.816, 15.667], [6.425, 4.864, 7.466], [9.197, 1.808, 7.555], [9.146, 3.182, 17.115], [5.918, 7.503, 7.385], [6.14, 3.351, 6.889], [2.119, 2.193, 6.84], [5.834, 2.175, 7.959], [2.994, 2.762, 9.549], [3.899, 4.96, 5.813], [3.926, 7.629, 12.539], [10.445, 3.09, 5.582], [4.702, 3.563, 6.14], [4.181, 3.007, 15.044], [2.99, 1.702, 11.963], [0.3, 5.296, 10.816], [1.98, 0.546, 18.152], [5.822, 6.268, 11.714], [3.997, 2.36, 10.833], [4.996, 3.497, 11.436], [9.267, 0.583, 10.03], [7.493, 2.953, 6.007], [3.051, 5.588, 11.165], [8.044, 7.187, 10.671], [10.205, 8.658, 9.642], [0.694, 1.021, 13.324], [9.209, 6.753, 8.373], [0.376, 6.528, 6.555], [5.028, 0.92, 8.624], [9.524, 9.3, 11.98], [9.854, 1.72, 9.038], [5.696, 10.062, 8.124], [9.309, 6.097, 6.925], [1.32, 4.409, 7.536], [2.422, 8.173, 12.758], [7.594, 9.756, 22.933], [0.911, 2.076, 16.277], [2.34, 2.021, 24.698], [5.844, 3.392, 23.223], [4.264, 0.033, 19.116], [9.431, 8.381, 21.086], [4.096, 5.976, 24.326], [2.266, 8.297, 21.112], [2.344, 3.391, 23.225], [5.732, 8.926, 18.945], [9.343, 8.643, 23.226], [5.814, 8.194, 20.941], [5.847, 4.831, 24.749], [7.491, 1.457, 20.741], [0.571, 6.996, 20.572], [7.592, 7.231, 22.741], [0.596, 5.978, 24.326], [0.591, 7.23, 22.741], [9.344, 7.272, 24.699], [6.005, 7.135, 17.89], [2.446, 9.466, 19.402], [5.846, 10.081, 24.748], [2.318, 4.292, 19.226], [9.182, 6.828, 14.895], [9.428, 3.142, 21.092], [7.401, 0.168, 18.935], [2.341, 7.271, 24.701], [9.335, 5.792, 20.746], [2.343, 8.642, 23.227], [7.596, 5.977, 24.325], [4.089, 7.23, 22.742], [8.501, 8.962, 17.067], [0.594, 0.728, 24.323], [0.594, 9.755, 22.935], [0.62, 1.78, 20.689], [5.784, 5.682, 21.249], [2.253, 0.482, 20.792], [7.335, 5.232, 19.135], [0.59, 1.979, 22.739], [4.237, 5.109, 19.264], [0.594, 5.517, 18.92], [9.401, 4.334, 19.324], [7.42, 6.648, 20.83], [9.344, 10.081, 24.749], [4.087, 1.979, 22.74], [5.758, 3.863, 18.836], [0.596, 4.507, 22.936], [2.345, 10.08, 24.75], [2.364, 3.077, 21.039], [5.841, 2.022, 24.694], [2.272, 5.764, 20.731], [4.121, 6.672, 20.691], [2.347, 4.829, 24.75], [4.094, 0.728, 24.324], [9.341, 2.022, 24.695], [4.094, 4.506, 22.935], [5.842, 7.272, 24.697], [9.344, 3.393, 23.223], [5.798, 2.956, 20.731], [7.595, 0.729, 24.322], [4.093, 9.755, 22.936], [4.207, 1.045, 16.621], [3.878, 8.017, 19.109], [5.843, 8.643, 23.224], [4.149, 1.501, 20.668], [7.589, 1.982, 22.738], [3.852, 2.552, 18.874], [9.221, 9.408, 19.239], [9.345, 4.831, 24.749], [7.75, 7.934, 19.246], [7.595, 4.508, 22.933], [5.649, 9.475, 16.953], [4.402, 5.15, 13.541], [10.216, 6.341, 16.284], [7.51, 0.857, 15.965], [9.464, 2.62, 14.576], [9.438, 0.526, 20.556], [0.273, 4.638, 15.716], [1.937, 7.551, 14.179], [4.39, 10.073, 16.048], [5.85, 0.469, 21.108], [5.471, 6.728, 16.488], [7.207, 9.194, 15.841], [5.455, 0.038, 14.749], [0.78, 1.083, 17.397], [0.571, 8.543, 19.088], [5.577, 1.753, 15.457], [8.202, 9.364, 14.249], [3.904, 4.731, 15.699], [7.468, 6.629, 18.196], [3.495, 1.175, 17.998], [3.882, 6.799, 15.851], [6.603, 7.36, 15.429], [8.113, 1.55, 17.59], [6.528, 4.157, 12.643], [3.098, 9.264, 15.997], [7.813, 2.738, 19.164], [6.454, 2.746, 13.803], [5.456, 4.984, 16.639], [8.892, 6.172, 17.546], [6.273, 2.554, 17.224], [0.586, 2.991, 19.105], [7.659, 6.503, 14.678], [7.225, 5.325, 13.852], [1.311, 7.348, 16.589]]}, "run_times": ["melt and quench of 2 cells with the learned potential PET-MAD, 64 runs (177 atoms): 2,100 to 5,420 s each on 4 vCPUs (AMD EPYC, Intel Xeon).", "r²SCAN relaxation, 127 runs (177 atoms): 115 to 738 s each on 16 vCPUs (AMD EPYC, Intel Xeon).", "HSE06 single point, 4 runs (177 atoms): 435 to 541 s each on 16 vCPUs (AMD EPYC)."]}